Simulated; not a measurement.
{"formula": "La2FeNiSi4", "space_group": "Amm2", "property": "relaxed structure and formation energy", "method": {"name": "r²SCAN", "program": "dft", "known_error": "On magnetic metals in our tests, it missed measured formation enthalpies by 0.08 eV per atom and volumes by 2% on average. Its competing phases and elements may have used any of our builds. Put on one zero, their energies agreed within 0.13 meV per atom in nine of ten, but about one magnetic run in fifty ended in another state."}, "notes": ["A learned potential took the relaxation's first steps, and DFT finished it. No distortion of lower symmetry was looked for, except any that an order of spins or orbitals brings, so the crystal may be unstable against one.", "The hull is built from a list of measured and predicted phases of these elements, in the same method. Most of those were relaxed by a learned potential and then loosely by DFT, which in a few left the potential's cell as it was.", "In our tests the cohesive energies of 22 transition metals missed by 0.4 eV per atom on average, and a compound carries its elements' errors in proportion.", "The states at the Fermi level are averaged over about 0.1 eV.", "A label such as La1 counts that element's sites, in the structure's order.", "Our list of phases has no other structure of this formula, so none was compared.", "r²SCAN puts the magnetic metals Cr, Fe and Co too low in energy beside many of their compounds, so one that has been made can seem unstable, most of all where that element is among its competing phases. In our tests, the formation energies of CoSb, Co₂P, Zr₂Co, HfCo₂, FeGe, FeSi and Cr₃Si lay about 0.1 to 0.2 eV per atom above measured ones, but those of Pt's alloys with Cr or Fe (CrPt₃, FePt, FePt₃ and Fe₃Pt) lay about as far below.", "r²SCAN can give a metal moments that are too large, or that the real one lacks, and can choose the wrong order."], "structure": {"cell": {"a": 4.085, "b": 4.226, "c": 16.977}, "sites": [["La", "2a", 0, 0, 0], ["La", "2b", 0.5, 0, 0.2125], ["Fe", "2a", 0, 0, 0.3558], ["Ni", "2b", 0.5, 0, 0.8564], ["Si", "2a", 0, 0, 0.6434], ["Si", "2a", 0, 0, 0.7926], ["Si", "2b", 0.5, 0, 0.4198], ["Si", "2b", 0.5, 0, 0.5679]], "relaxed_in": "r²SCAN", "before_relaxation": {"source": "a calculated one from the Open Quantum Materials Database", "space_group": "Amm2", "cell": {"a": 4.061, "b": 4.181, "c": 17.029}, "sites": [["La", "2a", 0, 0, 0], ["La", "2b", 0.5, 0, 0.2123], ["Fe", "2a", 0, 0, 0.3559], ["Ni", "2b", 0.5, 0, 0.8563], ["Si", "2a", 0, 0, 0.644], ["Si", "2a", 0, 0, 0.7922], ["Si", "2b", 0.5, 0, 0.4198], ["Si", "2b", 0.5, 0, 0.5673]]}}, "values": {"formation_energy_eV_per_atom": -0.688, "energy_above_hull_meV_per_atom": 38, "cohesive_energy_eV_per_atom": 5.17, "band_gap_eV": 0.0, "states_at_fermi_level_per_eV_per_atom": 0.54, "unenhanced_sommerfeld_coefficient_mJ_per_K2_per_mol_of_atoms": 1.28, "density_g_per_cm3": 5.72, "volume_Å3_per_atom": 18.32, "magnetic_order": "antiferromagnetic", "kind_of_order_is_decided_in_this_method": true, "net_moment_μB_per_formula_unit": 0.0, "dimensions_of_bonding": 3, "is_polar": true, "nearest_neighbours_Å": {"Fe–Si": 2.31, "Ni–Si": 2.31, "Si–Si": 2.41, "La–Si": 3.16}, "neighbours": {"La1 and La2": "10 Si at 3.16 to 3.24 Å, 2 Ni at 3.18 to 3.23 Å and 2 Fe at 3.18 to 3.23 Å [1 more Si at 3.52 Å]", "Fe": "4 Si (2 at 2.31 and 2 at 2.37 Å), 4 Ni at 2.94 Å and 4 La (2 at 3.18 and 2 at 3.23 Å)", "Ni": "4 Si (2 at 2.31 and 2 at 2.37 Å), 4 Fe at 2.94 Å and 4 La (2 at 3.18 and 2 at 3.23 Å)", "Si1 and Si4": "3 Si at 2.41 to 2.53 Å and 6 La at 3.16 to 3.24 Å", "Si2 and Si3": "2 Ni at 2.31 to 2.37 Å, 2 Fe at 2.31 to 2.37 Å, 1 Si at 2.52 to 2.53 Å and 4 La at 3.24 Å [1 more La at 3.52 Å]"}, "lowest_mixture_of_other_formulas": [{"formula": "La2NiSi3", "space_group": "P6/mmm", "share_of_atoms": 0.75, "formation_energy_eV_per_atom": -0.876, "structure_is_by_analogy": true}, {"formula": "FeSi", "space_group": "P2_13", "share_of_atoms": 0.25, "formation_energy_eV_per_atom": -0.276, "structure_is_from": "the Materials Project"}], "energy_above_that_mixture_meV_per_atom": 38}, "notes_on_the_results": {"notes": ["The formation energy is relative to double hcp La, ferromagnetic bcc Fe, ferromagnetic fcc Ni and diamond Si."]}, "run_times": {"relaxation_and_ground_state": ["The learned potential PET-OMat, first guess at the structure, which DFT may not use (8 atoms): 7 s on 4 vCPUs (AMD EPYC).", "r²SCAN single point, 8 runs (8 atoms): from 13 s (280 k-points, light settings) to 28 s (240 k-points, spin-polarised, light settings) on 4 vCPUs (AMD EPYC), summing to 2.9 min.", "r²SCAN single point, 11 runs (spin-polarised): from 13 s (16 atoms, 140 k-points, light settings) to 49 s (16 atoms, 288 k-points) on 16 vCPUs (AMD EPYC), summing to 3.8 min.", "r²SCAN relaxation, 2 runs (spin-polarised): 22 s (8 atoms, 270 k-points, 6 steps) and 38 s (16 atoms, 147 k-points, 4 steps) on 16 vCPUs (AMD EPYC).", "r²SCAN single point with band energies (16 atoms, 288 k-points, bands at 219 k-points, spin-polarised): 2.0 min on 16 vCPUs (AMD EPYC).", "Together these used 2.0 vCPU-hours."]}}